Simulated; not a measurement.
{"formula": "AgI", "space_group": "P6_3mc", "property": "a calculation that gave no result", "of": "the paramagnet's gap, local moments and mass enhancement, from its d electrons' repulsion", "method": {"name": "DFT+DMFT, starting from the crystal as relaxed in r²SCAN+rVV10", "program": "Quantum ESPRESSO 7.5", "settings": {"double_counting": "following", "kelvin": 600, "anion_u": true}, "in_general": "Dynamical mean-field theory solves open d shells' density–density repulsion by quantum Monte Carlo, without magnetic order, spin–orbit coupling or correlations between atoms. It starts from DFT, with a fixed U lowering anions' p levels. U is from linear response (±0.5 eV), and J 70% of the atom's. Gaps are mostly within 1 eV of measurement (Fe₂O₃'s is nearly doubled), γ within about threefold. Some Mott insulators stay metallic. Its bands are r²SCAN's, or PBEsol's if that loop fails, lets a d count run away or loses a high spin. In our tests its gaps on r²SCAN's and PBEsol's bands differed by up to about 0.8 eV, either way. On r²SCAN's its γ was lower in 9 of 10 metals, typically by 15%, and so further below measurement in 8. On r²SCAN's bands over a third of the high-spin oxides of Mn, Fe and Co didn't settle, and so got no values. On PBEsol's, the fluoride MnF₂'s gap is 2 to 4 eV too narrow. Quantum ESPRESSO gives the bands and U. TRIQS gives the orbitals and lattice sums, and w2dynamics the Monte Carlo, which TRIQS repeats. Our own scripts run the loop, fit the self-energy, and derive gaps, masses and γ."}, "notes": ["Its times may leave out other runs that it had begun."], "structure": {"cell": {"a": 4.605, "c": 7.538}, "sites": [["Ag", "2b", "1/3", "2/3", 0], ["I", "2b", "1/3", "2/3", 0.3742]], "relaxed_in": "r²SCAN+rVV10", "starting_structure": "a measured one from the Crystallography Open Database"}, "notes_on_the_results": {"notes": ["In PBEsol without spin, the d shell of Ag has under 0.25 states in the nearest 1.5 eV of the filled bands or of the empty ones. That is this method's cut-off, so it finds no open shell to correlate."]}, "run_times": {"this_calculation": ["Quantum ESPRESSO, PBEsol ground state with its orbital projections (4 atoms): 8 s on 16 vCPUs (AMD EPYC)."]}}